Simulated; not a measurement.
{"formula": "NaLiCaCl4", "space_group": "Imma", "property": "orbital make-up of the electronic states", "method": {"name": "r²SCAN+rVV10, with Löwdin's projections of the states", "program": "our DFT code", "known_error": "In our tests on 61 crystals, our DFT code and VASP agreed within 0.05 eV on a centre and 1 point on a share nine times in ten, but another choice of orbitals often changes a share by 10 to 60% of itself, and typically moves a centre by 0.1 eV, or by 0.3 for an early metal's d and 0.7 for a metal's p."}, "notes": ["Our DFT code projects the states on free atoms' orbitals, made orthogonal by Löwdin's method, and our own script averages over energy, so counts and shares are approximate.", "A shell's centre is the mean energy of the middle 80% of its filled states, over all its element's atoms, and its marks are the means around their 10% and 90% points. Its count includes its share of the bonds, so a formally empty shell has one too.", "Energies are from the valence-band top, and states are counted down to −17 eV. A shell may have gaps between its marks, so its centre is a mean and needn't be a level. Weight in a distant band can pull a mark far out, and the centre too.", "The shares of the highest filled and the lowest empty state are means over any states that are degenerate with them. Those within 0.3 eV can differ, since a flatter band nearby can outweigh that state.", "The rest of the states lies in shells that aren't named, such as most elements' outer s, or in no orbital, as between the atoms. Most metals' empty p shells aren't projected on, so their neighbours' counts and shares take in part of that weight.", "The empty d shell of Ca is projected on for the shares, and not for the counts.", "The d shell of Ca is wide enough to take in part of the neighbours' states, so its weight in the filled states can be too high.", "The remaining notes are on the crystal's structure and ground state.", "The gap of a halide in r²SCAN+rVV10 is typically 25 to 35% too narrow, by our tests."], "structure": {"cell": {"a": 7.644, "b": 7.973, "c": 11}, "sites": [["Na", "4c", 0.25, 0.25, 0.25], ["Li", "4e", 0, 0.25, 0.6388], ["Ca", "4a", 0, 0, 0], ["Cl", "8h", 0, 0.0027, 0.2456], ["Cl", "8i", 0.2457, 0.25, 0.9984]], "relaxed_in": "r²SCAN+rVV10", "starting_structure": "a calculated one from the Alexandria database"}, "values": {"filled_shells": {"Cl 3p": {"electrons_per_atom": 5.8, "centre_eV": -1.14, "lower_mark_eV": -2.0, "upper_mark_eV": -0.4}}, "shares_within_0.3_eV_of_the_valence_band_top_percent": {"Cl 3p": 99, "Ca 3d": 1, "the rest": 1}, "shares_within_0.3_eV_of_the_conduction_band_bottom_percent": {"Ca 3d": 82, "Cl 3p": 4, "the rest": 13}, "shares_of_the_highest_filled_state_percent": {"Cl 3p": 100}, "shares_of_the_lowest_empty_state_percent": {"Ca 3d": 79, "Cl 3p": 4, "the rest": 17}}, "ground_state": {"method": "r²SCAN+rVV10", "program": "our DFT code", "energy_above_hull_meV_per_atom": 24, "magnetic_order": "none"}, "run_times": {"this_property": ["Our DFT code, r²SCAN+rVV10 single point with density of states, 2 runs (14 atoms, 5×5×5 k-mesh, 10×10×10 k-mesh for the density of states): 40 to 48 s each on 16 vCPUs (Intel Xeon).", "Of these, the runs added for the analysis of the shells (methods run: r²SCAN+rVV10) used 13 vCPU-minutes.", "Of these, the runs added for the analysis of the band edges (methods run: r²SCAN+rVV10) used 11 vCPU-minutes.", "A calculation may also rest on runs that weren't added for it."]}}